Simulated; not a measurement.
{"formula": "Mg5RhPd4", "space_group": "P4/mmm", "property": "orbital make-up of the electronic states", "method": {"name": "r²SCAN, with Löwdin's projections of the states", "program": "our DFT code", "known_error": "In our tests on 61 crystals, our DFT code and VASP agreed within 0.05 eV on a centre and 1 point on a share nine times in ten, but another choice of orbitals often changes a share by 10 to 60% of itself, and typically moves a centre by 0.1 eV, or by 0.3 for an early metal's d and 0.7 for a metal's p."}, "notes": ["Our DFT code projects the states on free atoms' orbitals, made orthogonal by Löwdin's method, and our own script averages over energy, so counts and shares are approximate.", "A shell's centre is the mean energy of the middle 80% of its filled states, over all its element's atoms, and its marks are the means around their 10% and 90% points. Its count includes its share of the bonds, so a formally empty shell has one too.", "Energies are from the Fermi level, and states are counted down to −12 eV. A shell may have gaps between its marks, so its centre is a mean and needn't be a level. Weight in a distant band can pull a mark far out, and the centre too.", "Densities of states are of both spins, and are converged to about 5%, except beside narrow peaks and in dips. Those at the Fermi level are averaged over about 0.1 eV, so beside a steep edge they take in its tail."], "caution": "Some of these results are doubtful; see the notes after them.", "values": {"filled_shells": {"Rh 4d": {"electrons_per_atom": 8.9, "centre_eV": -1.89, "lower_mark_eV": -3.5, "upper_mark_eV": -0.9}, "Pd 4d": {"electrons_per_atom": 9.7, "centre_eV": -3.24, "lower_mark_eV": -4.5, "upper_mark_eV": -2.1}}, "states_at_the_fermi_level_per_eV_per_atom": 0.27, "mean_states_per_eV_per_atom_in_ranges_from_the_fermi_level": {"−1.5 to 0 eV": 0.49, "−0.3 to 0 eV": 0.28, "0 to 0.3 eV": 0.26, "0 to 1.5 eV": 0.31}, "shares_at_the_fermi_level_percent": {"Pd 4d": 20, "Rh 4d": 9, "the rest": 71}, "states_at_the_fermi_level_per_eV_per_atom_of_its_element": {"Rh 4d": 0.23, "Pd 4d": 0.13}}, "structure": {"cell": {"a": 3.171, "c": 15.369}, "sites": [["Mg", "1a", 0, 0, 0], ["Mg", "2g", 0, 0, 0.2017], ["Mg", "2g", 0, 0, 0.4049], ["Rh", "1d", 0.5, 0.5, 0.5], ["Pd", "2h", 0.5, 0.5, 0.1005], ["Pd", "2h", 0.5, 0.5, 0.3012]], "relaxed_in": "r²SCAN", "starting_structure": "a calculated one from the Alexandria database"}, "ground_state": {"method": "r²SCAN", "program": "our DFT code", "energy_above_hull_meV_per_atom": 6, "magnetic_order": "none"}, "notes_on_the_results": {"notes": ["Within 1.5 eV of the Fermi level the density of states, per eV and atom and averaged over about 0.1 eV, is highest (0.81) at −1.05 eV. Within 1.5 eV of the Fermi level it is lowest (0.25) at −0.45 eV.", "The rest of the states lies in shells that aren't named, such as most elements' outer s, or in no orbital, as between the atoms. At the Fermi level it is so large that the named shells are a poor description. Most metals' empty p shells aren't projected on, so their neighbours' counts and shares take in part of that weight."]}, "run_times": {"this_property": ["Our DFT code, r²SCAN single point with density of states (10 atoms, 363 k-points, 2,205-point k-mesh for the density of states): 12 s on 16 vCPUs (AMD EPYC)."]}}